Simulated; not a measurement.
{"material": "amorphous ZnSnO₃", "defect": "N in place of O", "method": "These results are calculated by density functional theory, in the hybrid HSE06 unless a key names another functional. The film is modelled by 6 periodic cells, with no surface, which were chosen from 8 for a low energy and a wide gap. First the learned potential PET-MAD-S 1.6 quenched them from the melt at about 60 K/ps, with springs to keep hot anions from pairing. r²SCAN then aged each by keeping whichever of over 100 local disturbances lowered it, and r²SCAN+rVV10 relaxed it to zero stress. Plain r²SCAN then relaxed its atoms once more. Each site is a random O atom of a cell. The film only relaxes about the defect, and isn't melted or annealed with it, so an impurity that was there during growth may be bonded otherwise. Our plane-wave PAW DFT code relaxed each charge at fixed volume and spin, first in r²SCAN (500 eV) from distorted starts and from the neighbouring charges' structures, and then in HSE06 (450 eV) from the best of those, at the k-point (¼, ¼, ¼), with Γ too for the band edges. Spin–orbit coupling and zero-point motion are left out. Charged cells have Kumagai and Oba's correction, and vertical levels that of Gake et al., both in our own code, with the film's dielectric constants from perturbation theory in r²SCAN, at Γ in one to three of its cells.", "known_error": "In our tests, mostly on vacancies, H and main-group guests in oxides and nitrides, a site's thermodynamic level in HSE06 moved by 0.05 eV in VASP at the same structures (root mean square), by 0.2 in a cell four times as large, and by 0.2 with 60% more starts, which moved a mean of six sites by 0.1. Most hardly moved, and a few by 1 eV or more. Those starts moved HSE06's vertical levels by 0.4 eV, and formation energies in both HSE06 and r²SCAN by 0.2, apart from two sites in Si₃N₄. Where we compared them, HSE06's gaps of such cells lay from about 1.5 eV under measured ones (SiO₂ and AlN) to about 1 over (Nb₂O₅), so whether a level near an edge is in a real film's gap isn't settled.", "check_against_measurements": "In HSE06, eleven vertical levels in amorphous oxides were 0.9 eV from measured absorption, photoemission and detrapping energies (root mean square), which misses our bar of 0.6, though an absorption also has the attraction that these leave out. The error in a change was 1.2 eV, against 2.1 for predicting none. HSE06's thermodynamic levels in two silicate glasses failed against redox potentials in melts: under 80% of pairs were in order, and changes were worse than predicting none. A melt compensates each charge and these cells don't, and the errors follow the defect's charge, by about 1 eV for each unit.", "definitions": "A level is the Fermi level at which two relaxed charges are equal in energy, whatever barrier lies between them. A vertical level keeps the atoms of its first charge, and has no attraction between electron and hole. Each method's edges are its own highest filled and lowest empty levels of the same cell with nothing added. They can be tail states, and they and the film's own traps can lie on the miscoordinated atoms that a fast quench leaves. U is the level at which a charge gains an electron less that at which it loses one. It is given only at sites where every carrier is on or beside the defect, so its mean needn't be the difference of the mean levels. A carrier counts as spread if under about half of it lies in a sphere of 15 atoms' volume. So small a cell can't hold a shallow, hydrogen-like state. A state with no unpaired electron is spin-restricted. Each method has its own state of each charge, which is the lowest that it found, except that one with a spread carrier has to be 0.7 eV lower to count, and one with a carrier trapped elsewhere 0.5 eV. Charges that weren't tried can be lower, as the film itself can trap further carriers. A bond is any contact within 0.45 Å of the covalent radii's sum that no third atom bridges at over 80°. Formation energies have the Fermi level at the method's own valence edge, and exchange atoms with N₂ molecules and O₂ molecules. They leave out what the glass itself gained, where undoing the defect shows a gain. An atom's spin or share is that in its Voronoi cell.", "charges_tried": ["+1", "0", "−1"], "site": "2 of 6", "place_angstrom": [0.17, 2.83, 1.3], "bonds_of_the_O_that_was_there_in_r2scan": "Sn at 2.03, Sn at 2.04, Sn at 2.19 Å", "the_host_cells_atoms_by_number_of_bonds_in_r2scan": {"O": {"3": 45, "4": 18}, "Sn": {"5": 6, "6": 15}, "Zn": {"3": 1, "4": 16, "5": 4}}, "structure_before_relaxing_made_from_the_r2scan_host": {"lattice_angstrom": [[10.832, 0.157, 0.045], [0.161, 10.828, 0.126], [0.05, 0.124, 10.786]], "positions_angstrom": {"O1": [7.28, -0.57, 0.47], "O2": [10.28, 3.53, 4.04], "O3": [2.62, 6.85, 2.33], "O4": [10.74, 2.54, 8.62], "O5": [5.34, 1.03, 0.39], "O6": [4.28, 2.23, 5.21], "O7": [0.46, 10.65, 7.97], "O8": [9.92, 6.3, 5.51], "O9": [4.39, 8.04, 4.31], "O10": [1.92, 6.47, 4.87], "O11": [2.83, 9.47, 8.55], "O12": [7.66, 4.17, 1.11], "O13": [9.12, 6.74, 0.62], "O14": [7.57, 5.59, 3.53], "O15": [1.75, 1.35, 4.8], "O16": [0.41, 8.41, 3.28], "O17": [4.75, 5.29, 4.32], "O18": [4.87, 3.87, 10.19], "O19": [6.71, 4.65, 6.32], "O20": [9.94, 0.94, 10.78], "O21": [2.7, 4.18, 1.03], "O22": [7.06, 5.13, 9.09], "O23": [1.08, 6.51, 10.76], "O24": [10.76, 5.83, 2.49], "O25": [5.93, 1.9, 8.03], "O26": [9.7, 0.95, 5.51], "O27": [4.84, 3.27, 2.33], "O28": [9.82, 4.44, -0.44], "O29": [8.26, 7.7, 7.91], "O30": [2.02, 3.95, 3.64], "O31": [3.64, 6.99, 9.78], "O32": [3.99, 10.4, 5.9], "O33": [1.18, 4.23, 6.24], "O34": [2.93, 9.92, 3.08], "O35": [1.48, 7.09, 7.54], "O36": [-1.18, 8.91, 6.09], "O37": [4.21, 9.32, 0.66], "O38": [2.71, 1.56, 2.23], "O39": [9.89, 5.79, 8.17], "O40": [9.67, 9.1, 1.05], "O41": [6.54, 8.41, 2.37], "O42": [10.62, 8.41, 9.11], "O43": [4.95, 7.73, 7.36], "O44": [5.39, 0.21, 3.29], "O45": [6.78, 7.31, 10.35], "O46": [8.55, 10.86, 8.56], "O47": [5.07, 6.04, 1.7], "O48": [1.81, 4.07, 9.32], "O49": [3.94, 4.8, 7.3], "O50": [1.45, 9.39, 5.44], "O51": [8.63, 10.2, 3.62], "O52": [1.51, 9.02, 11.17], "O53": [6.7, 10.35, 6.12], "O54": [0.16, 11.2, 2.95], "O55": [2.75, 1.19, 10.45], "O56": [2.77, 1.43, 7.46], "O57": [6.71, 7.42, 5.26], "O58": [8.24, 1.8, 1.86], "O59": [7.07, 2.43, 4.32], "O60": [7.81, 2.42, 9.65], "O61": [5.51, -0.72, 8.87], "O62": [8.64, 2.92, 6.92], "Sn63": [5.4, 8.87, 5.83], "Sn64": [10.45, 10.08, 4.61], "Sn65": [9.1, 2.76, 0.29], "Sn66": [3.53, 0.73, 3.95], "Sn67": [3.55, 4.93, 2.71], "Sn68": [5.7, 10.12, 1.67], "Sn69": [0.89, 2.21, 3.1], "Sn70": [9.3, 10.88, 1.84], "Sn71": [7.09, 3.52, 8.0], "Sn72": [5.95, 6.79, 3.45], "Sn73": [2.37, 8.17, 3.92], "Sn74": [1.81, 7.9, 9.37], "Sn75": [9.7, 1.3, 7.5], "Sn76": [2.15, 10.49, 6.96], "Sn77": [0.85, 4.44, 0.28], "Sn78": [6.75, 0.69, 9.56], "Sn79": [0.47, 5.12, 4.43], "Sn80": [0.2, 7.51, 1.44], "Sn81": [3.96, 2.6, 11.47], "Sn82": [10.29, 7.51, 7.21], "Sn83": [8.54, 6.44, 9.51], "Zn84": [8.84, 2.72, 4.95], "Zn85": [5.46, 8.07, 9.18], "Zn86": [2.52, 2.88, 5.98], "Zn87": [5.37, 5.97, 6.77], "Zn88": [6.1, 5.05, 0.19], "Zn89": [3.61, 4.97, 9.21], "Zn90": [3.83, 7.4, 0.88], "Zn91": [5.63, 3.63, 4.93], "Zn92": [4.76, 1.12, 6.81], "Zn93": [10.32, 10.14, 9.84], "Zn94": [1.72, 2.03, 9.06], "Zn95": [7.82, 8.21, 0.88], "Zn96": [8.82, 5.42, 2.09], "Zn97": [2.51, 5.79, 6.59], "Zn98": [2.32, 10.43, 1.28], "Zn99": [7.88, -1.35, 7.1], "Zn100": [8.05, 5.95, 5.42], "Zn101": [3.93, 10.55, 9.74], "Zn102": [11.06, 4.34, 8.01], "Zn103": [6.79, 3.03, 2.44], "Zn104": [7.26, 11.3, 4.49], "N105": [0.17, 2.83, 1.3]}}, "gap_in_hse06_ev": 2.52, "gap_in_r2scan_ev": 1.28, "levels": [{"charges": "+1/0", "above_valence_edge_in_hse06_ev": 1.37, "below_conduction_edge_in_hse06_ev": 1.14, "above_valence_edge_in_r2scan_ev": 0.28}, {"charges": "0/−1", "above_valence_edge_in_hse06_ev": 1.62, "below_conduction_edge_in_hse06_ev": 0.89, "above_valence_edge_in_r2scan_ev": 0.78}], "vertical_levels": [{"from_charge": "0", "to_charge": "−1", "above_valence_edge_in_hse06_ev": 2.69, "below_conduction_edge_in_hse06_ev": -0.18, "notes_on_hse06": ["Here it lies within the conduction band."]}, {"from_charge": "−1", "to_charge": "0", "above_valence_edge_in_hse06_ev": 0.59, "below_conduction_edge_in_hse06_ev": 1.92}], "u_by_charge_in_hse06_ev": {"0": 0.25}, "states_in_hse06": [{"charge": "+1", "unpaired_electrons": 0, "carriers": "on or beside the defect", "lowest_of_the_charges_tried_at_fermi_levels": "below 1.37 eV", "formation_energy_in_hse06_ev": 3.28, "formation_energy_in_r2scan_ev": 4.3, "correction_included_in_hse06_ev": 0.13, "bonds_of_the_added_N": "O at 1.50, Sn at 2.12, Sn at 2.14, Sn at 2.21 Å", "new_bonds_between_anions": ["O20–N105 at 1.50 Å"], "other_minima": [{"uncorrected_energy_over_this_in_hse06_ev": 0.48, "unpaired_electrons": 2, "carriers": "some trapped elsewhere in the film"}], "unpaired_electrons_tried_in_either_method": [0, 2], "starts": {"HSE06": 2, "r²SCAN": 12}, "largest_force_ev_per_angstrom": 0.039, "relaxed_positions_of_atoms_that_moved_over_0.15_angstrom": {"O12": [7.56, 4.34, 1.23], "O13": [9.18, 7.08, 0.7], "O20": [10.57, 1.78, 11.27], "O22": [7.21, 5.04, 9.19], "O28": [9.73, 4.69, -0.34], "O40": [10.05, 9.59, 0.74], "O42": [10.66, 8.21, 9.1], "O52": [1.75, 8.85, 11.19], "O58": [8.08, 1.78, 1.68], "Sn65": [8.84, 3.07, 0.35], "Sn70": [9.44, 11.07, 1.85], "Zn93": [10.18, 9.95, 9.6], "Zn96": [8.83, 5.63, 2.14], "N105": [-0.01, 2.71, 1.28]}}, {"charge": "0", "unpaired_electrons": 1, "carriers": "on or beside the defect", "lowest_of_the_charges_tried_at_fermi_levels": "above 1.37 eV and below 1.62 eV", "formation_energy_in_hse06_ev": 4.65, "formation_energy_in_r2scan_ev": 4.58, "bonds_of_the_added_N": "Sn at 2.08, Sn at 2.09, Sn at 2.19 Å", "atoms_with_most_spin": [{"atom": "N105", "spin": 0.9}], "unpaired_electrons_tried_in_either_method": [1], "starts": {"HSE06": 1, "r²SCAN": 13}, "largest_force_ev_per_angstrom": 0.03}, {"charge": "−1", "unpaired_electrons": 0, "lowest_of_the_charges_tried_at_fermi_levels": "above 1.62 eV", "formation_energy_in_hse06_ev": 6.28, "formation_energy_in_r2scan_ev": 5.36, "correction_included_in_hse06_ev": 0.11, "bonds_of_the_added_N": "Sn at 1.99, Sn at 2.01, Sn at 2.07 Å", "unpaired_electrons_tried_in_either_method": [0], "starts": {"HSE06": 1, "r²SCAN": 7}, "largest_force_ev_per_angstrom": 0.023, "relaxed_positions_of_atoms_that_moved_over_0.15_angstrom": {"O24": [10.69, 5.95, 2.62], "O28": [9.73, 4.45, -0.6], "O58": [8.12, 1.72, 1.77], "Zn87": [5.49, 6.0, 6.87]}}]}